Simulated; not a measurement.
{"material": "amorphous SiO₂/largely crystalline HfO₂ with an oxide layer of 50% Al and 50% Dy", "family": "dipole layers between amorphous silica and largely crystalline hafnia", "design": {"dopant": "Al", "codopant": "Dy", "share": 50}, "added_cations_1e14_per_cm2": {"Al": 3.63, "Dy": 3.63}, "method": "Learned potentials made this structure. NEP89 quenched the two films, and PET-MAD relaxed them, and then, with every mass set to 25 u, melted the middle of the stack at 5000 K, held it at 3200 K for 4.5 ps, cooled it to 1400 K in 9 ps and then to 100 K, and relaxed it. r²SCAN in our DFT code at 500 eV (PAW, Γ point, dipole correction) then relaxed it for up to 12 steps, towards 0.12 eV/Å. Atoms tagged 0 stayed where the potentials put them, and those tagged 2 moved as one body. The undoped stacks' and crystalline oxides' values were calculated beforehand in our DFT code, with the same PAW files. A threshold shift is the vacuum step of a blank, which is the same stack with a layer of HfO₂, less this stack's. The learned potential is poor for open 4f shells, so it melted Y in place of Dy, and only the DFT relaxation tells the two apart. There Dy is trivalent, with its 4f electrons held in the core, so their levels are left out of the gap.", "check_against_measurements": "This method missed its check: for six elements, differences between mean shifts were 0.32 V off, where 0.25 was allowed and predicting no change gives 0.44. That supports a large change's direction, and not its size. The other quantities are unchecked. Measured with Al alone, in other stacks: +40 mV for each 10¹⁴/cm² (Suarez-Segovia et al., IEEE Electron Device Letters), and +0.12 V for 0.56 nm of its oxide (Zheng et al., IEEE Transactions on Electron Devices, 2022). Measured with Dy alone, in other stacks: about −0.25 V from a 1 nm cap, of which an unknown share reached the interface (Van Elshocht et al., Journal of Vacuum Science and Technology B 27, 209, 2009).", "limits": "There is no silicon channel, gate metal or fixed charge, and the layer was put at the interface by hand. The potentials have no explicit long-range electrostatics. PET-MAD's energies favour large dipoles more than r²SCAN's do, so it probably exaggerates differences between layers. The slab's free faces can set its gap. The melt's height is fixed by an assumed volume for each oxide, which the added thickness mostly repeats.", "note": "This is one small glass. Its step scatters from glass to glass by 0.6 to 1.2 V, depending on the layer, so only the mean of many is a prediction. A state's shares are as our DFT code divides it among the atoms, and another division would give other shares.", "caution": "Some of these results are doubtful; see the notes after them.", "zero_of_the_shifts": "The blank only adds HfO₂ to HfO₂, which should shift nothing, yet its vacuum step lies 0.26 ± 0.05 V from that of the stack with no layer, for an unknown cause. So the zero of these shifts is unsure by about that much, and those from the blank were mostly more negative than the measured ones. This layer's mean shift is negative from the blank and positive from the stack with no layer, so the calculation doesn't show which way it moves a threshold.", "threshold_shift_of_all_cells_V": {"mean": -0.203, "standard_error": 0.077, "cells": 127, "mean_from_the_stack_with_no_layer": 0.067}, "r2SCAN": {"vacuum_step_hafnia_less_silica_eV": -1.5, "slab_gap_eV": 3.956, "highest_filled_state_shares": {"Si": 0.0, "O": 0.95, "Hf": 0.01, "Al": 0.02, "Dy": 0.02}, "lowest_empty_state_shares": {"Si": 0.0, "O": 0.39, "Hf": 0.61, "Al": 0.0, "Dy": 0.0}, "threshold_shift_V": -0.592, "largest_force_left_eV_per_angstrom": 0.059, "dopants": {"Al": {"effective_coordination_number": 4.15, "oxygen_bond_angstrom": 1.789, "share_of_its_oxygens_on_Si": 0.38, "share_of_its_oxygens_on_Hf": 0.44}, "Dy": {"effective_coordination_number": 4.63, "oxygen_bond_angstrom": 2.226, "share_of_its_oxygens_on_Si": 0.41, "share_of_its_oxygens_on_Hf": 0.41}}, "Si_O_Si_bridges": 43, "oxygens_on_one_Si": 10, "O_O_bonds": 0}, "structure_from_the_learned_potentials": {"cell_angstrom": [10.5, 10.5, 29.0], "elements": "Si O Si Si Si O O O O Si O O Si O O O O O Si O O Si O O Si Si O Si O Si O O O O Si O O Si O Si O O O Si Si O Si Si Si O Si O O O Si O O O O O O O O Si O O O O O Si O O O Hf Hf Hf Hf Hf Hf O Hf O Hf O O O O O Hf Hf O O O O Hf O O O Hf O O O O O Hf O O O O Hf Hf Hf Hf O O O O O O O O Hf O Hf O O O Hf O O O O Hf O O O O Hf O Hf O O Hf O Al O Al Al O O O O Dy Dy O O O O O Al Dy O O Dy", "tags": "11110110001110111110001100100110001001000111100100111100011001000011011112122121111121212221122221111212121121221211221111211221112211222222122211111111111111111111", "positions_angstrom": [[9.165, 8.544, 12.143], [9.513, 10.148, 12.102], [5.271, 8.655, 10.946], [2.173, 7.043, 9.562], [8.864, 7.868, 6.534], [9.703, 2.099, 12.795], [1.237, 5.761, 9.894], [5.533, 2.681, 6.872], [7.373, 4.471, 6.232], [2.384, 2.802, 9.087], [4.783, 7.346, 11.75], [9.507, 4.351, 10.503], [5.159, 5.738, 11.839], [10.433, 10.126, 8.762], [4.148, 9.605, 10.246], [8.939, 1.257, 10.078], [8.584, 8.179, 10.688], [3.108, 1.563, 9.824], [7.687, 7.522, 9.525], [9.747, 3.645, 5.583], [7.304, 3.575, 8.676], [9.928, 2.061, 5.963], [6.41, 5.564, 12.798], [0.064, 7.752, 12.257], [4.35, 5.27, 8.991], [6.373, 3.944, 7.382], [2.243, 7.946, 10.869], [0.784, 9.171, 7.75], [3.167, 4.187, 8.872], [2.441, 5.346, 13.134], [1.164, 4.735, 12.284], [6.188, 0.344, 5.853], [8.029, 0.079, 7.698], [1.421, 7.861, 8.436], [0.623, 4.518, 10.734], [2.064, 2.247, 7.624], [4.922, 0.519, 8.205], [6.238, 9.694, 16.345], [10.311, 8.581, 6.613], [8.949, 4.845, 6.364], [3.718, 6.763, 9.071], [3.811, 5.006, 12.399], [8.338, 8.104, 13.476], [8.496, 4.607, 9.236], [4.403, 0.621, 9.726], [1.906, 10.106, 7.067], [2.13, 1.106, 6.49], [8.903, 1.128, 11.733], [5.07, 1.144, 6.705], [5.334, 5.141, 7.723], [5.922, 0.753, 12.195], [5.986, 9.614, 12.058], [5.45, 1.31, 10.741], [7.698, 5.928, 9.687], [7.746, 10.481, 6.092], [3.649, 1.097, 5.907], [9.071, 6.394, 5.859], [5.227, 5.091, 10.343], [2.456, 3.932, 17.018], [9.815, 1.931, 7.592], [0.899, 1.515, 5.492], [7.422, 1.302, 12.318], [9.45, 4.824, 7.921], [9.256, 0.728, 8.531], [8.181, 7.773, 8.019], [7.981, 8.925, 5.653], [2.57, 4.834, 14.658], [5.33, 0.53, 16.278], [8.751, 1.072, 5.375], [1.62, 8.115, 12.32], [6.23, 8.165, 9.735], [1.174, 3.134, 10.1], [3.277, 0.992, 17.886], [6.99, 9.086, 23.196], [5.141, 7.154, 17.483], [8.74, 6.502, 22.097], [5.238, 1.25, 22.094], [3.36, 4.933, 19.553], [5.238, 6.5, 22.098], [8.662, 8.994, 19.463], [7.05, 5.061, 19.435], [0.073, 6.179, 17.858], [8.891, 2.289, 17.854], [3.442, 6.113, 17.943], [1.737, 10.381, 23.565], [8.539, 2.475, 15.954], [10.493, 5.094, 21.617], [1.707, 6.286, 19.935], [10.489, 9.089, 23.196], [1.738, 6.5, 22.101], [10.486, 10.343, 21.612], [3.82, 8.584, 18.384], [9.097, 4.741, 14.581], [3.487, 10.338, 21.61], [10.489, 3.837, 23.198], [6.99, 2.363, 21.806], [1.736, 2.687, 23.622], [5.207, 5.978, 19.927], [8.961, 7.498, 18.059], [5.122, 5.748, 15.959], [7.036, 6.495, 17.989], [8.74, 7.938, 23.624], [0.049, 3.6, 17.755], [5.238, 10.379, 23.567], [7.153, 10.346, 19.486], [10.49, 7.619, 21.806], [0.529, 2.778, 14.938], [3.933, 3.123, 19.036], [8.737, 10.38, 23.571], [3.368, 10.258, 19.457], [8.74, 1.251, 22.096], [3.489, 9.086, 23.195], [10.491, 10.159, 19.432], [1.739, 7.94, 23.625], [2.87, 0.525, 15.001], [7.564, 9.926, 15.531], [6.991, 10.336, 21.611], [3.488, 7.613, 21.809], [5.238, 0.697, 19.835], [8.8, 1.001, 19.96], [6.463, 9.12, 17.887], [5.224, 2.117, 17.836], [10.488, 2.371, 21.803], [1.816, 2.418, 18.283], [8.687, 3.763, 19.383], [6.99, 7.613, 21.807], [8.736, 5.129, 23.568], [1.848, 7.621, 18.215], [6.324, 3.747, 18.183], [0.072, 8.742, 17.919], [5.239, 2.687, 23.62], [3.485, 5.086, 21.615], [10.438, 4.874, 19.456], [1.599, 3.752, 19.793], [6.986, 5.087, 21.612], [3.488, 2.364, 21.807], [5.237, 5.128, 23.57], [3.488, 3.835, 23.198], [8.74, 2.688, 23.624], [1.736, 1.252, 22.093], [0.074, 1.098, 17.989], [5.239, 7.938, 23.621], [6.989, 3.835, 23.196], [1.739, 5.13, 23.577], [8.894, 8.93, 15.034], [5.055, 1.23, 13.434], [3.815, 4.506, 15.971], [9.345, 2.98, 14.452], [1.721, 9.062, 19.714], [8.636, 7.479, 16.049], [10.36, 9.782, 14.88], [5.262, 8.45, 15.795], [7.428, 6.079, 14.61], [3.123, 8.83, 14.894], [2.051, 9.488, 12.992], [8.821, 6.282, 19.892], [4.614, 2.901, 15.922], [2.285, 6.979, 13.321], [1.736, 1.054, 19.978], [4.385, 1.382, 15.018], [0.642, 4.718, 15.935], [2.105, 7.699, 16.259], [7.113, 1.233, 18.055], [0.917, 0.775, 13.976]]}, "structure_after_r2SCAN": {"cell_angstrom": [10.5, 10.5, 29.0], "elements": "Si O Si Si Si O O O O Si O O Si O O O O O Si O O Si O O Si Si O Si O Si O O O O Si O O Si O Si O O O Si Si O Si Si Si O Si O O O Si O O O O O O O O Si O O O O O Si O O O Hf Hf Hf Hf Hf Hf O Hf O Hf O O O O O Hf Hf O O O O Hf O O O Hf O O O O O Hf O O O O Hf Hf Hf Hf O O O O O O O O Hf O Hf O O O Hf O O O O Hf O O O O Hf O Hf O O Hf O Al O Al Al O O O O Dy Dy O O O O O Al Dy O O Dy", "tags": "11110110001110111110001100100110001001000111100100111100011001000011011112122121111121212221122221111212121121221211221111211221112211222222122211111111111111111111", "positions_angstrom": [[9.155, 8.509, 12.065], [9.566, 10.117, 12.053], [5.194, 8.593, 10.919], [2.163, 7.013, 9.543], [8.864, 7.868, 6.534], [9.617, 2.08, 12.677], [1.219, 5.736, 9.874], [5.533, 2.681, 6.872], [7.373, 4.471, 6.232], [2.384, 2.802, 9.087], [4.736, 7.264, 11.71], [9.482, 4.336, 10.496], [5.101, 5.664, 11.812], [10.433, 10.126, 8.762], [4.094, 9.572, 10.208], [8.872, 1.234, 10.049], [8.569, 8.257, 10.594], [3.11, 1.566, 9.836], [7.652, 7.524, 9.503], [9.747, 3.645, 5.583], [7.304, 3.575, 8.676], [9.928, 2.061, 5.963], [6.36, 5.435, 12.734], [0.022, 7.659, 12.156], [4.35, 5.27, 8.991], [6.373, 3.944, 7.382], [2.25, 7.895, 10.857], [0.784, 9.171, 7.75], [3.167, 4.187, 8.872], [2.392, 5.261, 13.124], [1.108, 4.679, 12.267], [6.188, 0.344, 5.853], [8.029, 0.079, 7.698], [1.421, 7.861, 8.436], [0.594, 4.495, 10.712], [2.064, 2.247, 7.624], [4.922, 0.519, 8.205], [6.028, 9.461, 16.115], [10.311, 8.581, 6.613], [8.949, 4.845, 6.364], [3.718, 6.763, 9.071], [3.748, 4.93, 12.358], [8.269, 8.064, 13.328], [8.484, 4.612, 9.231], [4.383, 0.59, 9.712], [1.906, 10.106, 7.067], [2.13, 1.106, 6.49], [8.846, 1.056, 11.679], [5.07, 1.144, 6.705], [5.334, 5.141, 7.723], [5.866, 0.67, 12.16], [5.863, 9.535, 12.066], [5.488, 1.233, 10.686], [7.692, 5.934, 9.692], [7.746, 10.481, 6.092], [3.649, 1.097, 5.907], [9.071, 6.394, 5.859], [5.219, 5.03, 10.324], [2.25, 3.625, 16.936], [9.815, 1.931, 7.592], [0.899, 1.515, 5.492], [7.391, 1.122, 12.341], [9.45, 4.824, 7.921], [9.256, 0.728, 8.531], [8.181, 7.773, 8.019], [7.981, 8.925, 5.653], [2.475, 4.697, 14.63], [5.081, 0.271, 16.035], [8.751, 1.072, 5.375], [1.576, 8.008, 12.284], [6.183, 8.132, 9.717], [1.147, 3.119, 10.066], [3.034, 0.589, 17.643], [6.769, 8.685, 22.948], [5.006, 6.895, 17.236], [8.519, 6.101, 21.849], [5.016, 0.849, 21.846], [3.152, 4.53, 19.276], [5.017, 6.099, 21.85], [8.43, 8.668, 19.201], [6.812, 4.752, 19.213], [-0.121, 5.84, 17.641], [8.701, 1.945, 17.579], [3.398, 5.655, 17.558], [1.516, 9.98, 23.318], [8.274, 2.181, 15.711], [10.272, 4.692, 21.37], [1.551, 5.888, 19.652], [10.268, 8.688, 22.949], [1.517, 6.099, 21.854], [10.264, 9.942, 21.365], [3.606, 8.187, 18.185], [8.956, 4.554, 14.566], [3.265, 9.937, 21.362], [10.268, 3.436, 22.951], [6.768, 1.962, 21.559], [1.515, 2.286, 23.374], [4.966, 5.659, 19.704], [8.778, 7.165, 17.865], [5.118, 5.508, 15.722], [6.864, 6.2, 17.766], [8.519, 7.537, 23.376], [-0.173, 3.254, 17.531], [5.017, 9.978, 23.319], [6.936, 10.036, 19.247], [10.268, 7.218, 21.559], [0.341, 2.563, 14.86], [3.64, 2.664, 18.917], [8.515, 9.978, 23.323], [3.148, 9.885, 19.227], [8.519, 0.85, 21.848], [3.268, 8.686, 22.947], [10.282, 9.816, 19.201], [1.517, 7.539, 23.377], [2.652, 0.507, 14.847], [7.392, 9.732, 15.388], [6.769, 9.936, 21.363], [3.267, 7.212, 21.561], [5.011, 0.326, 19.607], [8.598, 0.649, 19.721], [6.202, 8.86, 17.656], [4.971, 1.794, 17.669], [10.267, 1.97, 21.556], [1.58, 2.048, 18.057], [8.415, 3.431, 19.072], [6.768, 7.212, 21.56], [8.514, 4.728, 23.32], [1.626, 7.273, 18.008], [5.934, 3.492, 18.048], [-0.108, 8.396, 17.721], [5.018, 2.286, 23.373], [3.264, 4.685, 21.367], [10.208, 4.487, 19.217], [1.353, 3.371, 19.59], [6.765, 4.686, 21.365], [3.266, 1.963, 21.559], [5.015, 4.727, 23.323], [3.266, 3.434, 22.95], [8.519, 2.287, 23.376], [1.515, 0.851, 21.845], [-0.148, 0.735, 17.739], [5.018, 7.537, 23.374], [6.768, 3.434, 22.948], [1.517, 4.729, 23.33], [8.762, 8.774, 14.911], [4.939, 1.234, 13.314], [3.67, 4.393, 16.011], [9.175, 2.814, 14.334], [1.51, 8.691, 19.505], [8.456, 7.302, 15.884], [10.247, 9.614, 14.832], [5.072, 8.212, 15.555], [7.23, 5.841, 14.602], [2.909, 8.799, 14.905], [1.969, 9.382, 12.964], [8.623, 5.926, 19.672], [4.417, 2.73, 15.86], [2.232, 6.887, 13.296], [1.501, 0.666, 19.736], [4.187, 1.298, 14.852], [0.5, 4.497, 15.779], [1.926, 7.41, 16.087], [6.879, 0.973, 17.86], [0.725, 0.627, 13.83]]}, "notes_on_the_results": {"known_limit": "Where our DFT code holds a lanthanide's 4f shell in the core, it uses pslibrary's PAW files with an added f projector. That projector was set by agreement with VASP, so a repeat in VASP isn't wholly independent. "}, "run_times": ["melt and quench of 2 cells with the learned potential PET-MAD, 64 runs (164 atoms): 2,225 to 6,183 s each on 4 vCPUs (AMD EPYC, Intel Xeon).", "r²SCAN relaxation in our DFT code, 128 runs (164 atoms): 113 to 864 s each on 16 vCPUs (AMD EPYC, Intel Xeon).", "HSE06 single point in our DFT code, 4 runs (164 atoms): 510 to 821 s each on 16 vCPUs (AMD EPYC, Intel Xeon)."]}